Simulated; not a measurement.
{"formula": "LiGa(BO3)(OH)·H2O", "space_group": "Cc", "property": "refractive index and optical absorption", "method": {"name": "r²SCAN+rVV10 by independent particles, moved to HSE06's gap, without excitons, local fields, phonons or spin–orbit coupling", "program": "dft", "known_error": "In our tests on 54 crystals with direct gaps over 1.2 eV, it missed the refractive index measured below the gap by 3% on average, while Abbe numbers were about a quarter too high, and absorption near the edge was often only half the measured."}, "notes": ["Local fields would lower the index and the absorption most for light polarised perpendicular to its layers. In our tests on four layered semiconductors, that index less the one within the layers was 0.2 to 0.6 too high, so a large birefringence may be half the real one, and a small one many times too small or of the wrong sign.", "The onsets share the error of HSE06's gap. In our tests on 19 crystals other than halides to which it gave over 6 eV, HSE06 missed the measured gap, mostly an edge of absorption, by 0.65 eV on average, and was usually too narrow.", "The remaining notes are on the crystal's structure and ground state.", "The gap in r²SCAN+rVV10 is typically 20 to 30% too narrow, by our tests."], "structure": {"cell": {"a": 4.814, "b": 8.342, "c": 11.567, "beta": 91.98}, "sites": [["Li", "4a", 0, -0.0024, 0], ["Ga", "4a", 0.0063, 0.3333, 0.1162], ["H", "4a", 0.0322, 0.1203, 0.3095], ["H", "4a", 0.1717, 0.3937, 0.3032], ["H", "4a", 0.1938, 0.0456, 0.8092], ["B", "4a", 0.0006, 0.3358, 0.5627], ["O", "4a", 0.0234, 0.0077, 0.3339], ["O", "4a", 0.1386, 0.4792, 0.5564], ["O", "4a", 0.1451, 0.1946, 0.5656], ["O", "4a", 0.2162, 0.1656, 0.0657], ["O", "4a", 0.5045, 0.1618, 0.7749]], "relaxed_in": "r²SCAN+rVV10", "starting_structure": "a calculated one from the Materials Project"}, "values": {"refractive_index_at_long_wavelengths": 1.5, "electronic_permittivity": 2.26, "refractive_index_at_589_nm": 1.51, "refractive_index_at_589_nm_by_polarisation": {"nearly perpendicular to the ab plane": 1.47, "at 6° from a": 1.53, "along b": 1.54}, "birefringence_at_long_wavelengths": 0.064, "birefringence_at_589_nm": 0.065, "abbe_number": 69, "onset_of_direct_absorption_at_1_per_μm_eV": 6.88, "onset_above_band_gap_eV": 0.41, "onset_of_direct_absorption_at_10_per_μm_eV": 7.61, "direct_absorption_at_589_nm_per_μm": 0, "efficiency_of_an_ideal_solar_cell_0.5_μm_thick_by_direct_absorption_percent": 0.0}, "ground_state": {"method": "r²SCAN+rVV10", "program": "dft", "energy_above_hull_meV_per_atom": 32, "magnetic_order": "none"}, "notes_on_the_results": {"notes": ["Every transition is moved up by 1.35 eV, which makes the least direct gap 6.71 eV, as in HSE06. The band gap in HSE06 is 6.48 eV, and without phonons nothing is absorbed between the two.", "The transition across r²SCAN+rVV10's least direct gap, at Γ, is weak: its Kane energy 2|p|²/m is 0.13 eV, as a mean over polarisations. The first transition at that point whose mean Kane energy is 1 eV or more lies 0.21 eV higher.", "Some polarisation reaches 1 per μm at 6.84 eV, and at 7.13 eV all of them do, a spread of 0.29 eV. The first polarisation lies nearly perpendicular to the bc plane and the last nearly perpendicular to the ab plane, 82° apart.", "Up to 14 eV, the mean ε₂, smoothed by 0.1 eV, has peaks of 2.1 at 10.7 eV and 1.9 at 13.0 eV."]}, "run_times": {"this_property": ["HSE06 single point with band energies (22 atoms, 30 k-points, bands at 5 k-points): 36 s on 16 vCPUs (Intel Xeon).", "r²SCAN+rVV10 single point with independent-particle optics (22 atoms, 80 k-points, 108 bands, k·p interpolation between the k-points): 21 s on 16 vCPUs (Intel Xeon).", "r²SCAN+rVV10 single point with independent-particle optics (22 atoms, 80 k-points, 1 k-point for the optics, 38 empty bands): 22 s on 16 vCPUs (Intel Xeon).", "Together these used 21 vCPU-minutes."]}}